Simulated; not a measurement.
{"formula": "CaNiIrGa2", "space_group": "I-4m2", "property": "orbital make-up of the electronic states", "method": {"name": "r²SCAN, with Löwdin's projections of the states", "program": "our DFT code", "known_error": "In our tests on 61 crystals, our DFT code and VASP agreed within 0.05 eV on a centre and 1 point on a share nine times in ten, but another choice of orbitals often changes a share by 10 to 60% of itself, and typically moves a centre by 0.1 eV, or by 0.3 for an early metal's d and 0.7 for a metal's p."}, "notes": ["Our DFT code projects the states on free atoms' orbitals, made orthogonal by Löwdin's method, and our own script averages over energy, so counts and shares are approximate.", "A shell's centre is the mean energy of the middle 80% of its filled states, over all its element's atoms, and its marks are the means around their 10% and 90% points. Its count includes its share of the bonds, so a formally empty shell has one too.", "Energies are from the Fermi level, and states are counted down to −12 eV, or −17 for Ga 4s and Ga 4p. A shell may have gaps between its marks, so its centre is a mean and needn't be a level. Weight in a distant band can pull a mark far out, and the centre too.", "Densities of states are of both spins, and are converged to about 5%, except beside narrow peaks and in dips. Those at the Fermi level are averaged over about 0.1 eV, so beside a steep edge they take in its tail.", "The rest of the states lies in shells that aren't named, such as most elements' outer s, or in no orbital, as between the atoms. Most metals' empty p shells aren't projected on, so their neighbours' counts and shares take in part of that weight.", "The empty d shell of Ca is projected on for the shares, and not for the counts.", "The d shell of Ca is wide enough to take in part of the neighbours' states, so its weight at the Fermi level can be too high.", "These states are calculated without spin–orbit coupling, which would split Ir 5d."], "values": {"filled_shells": {"Ni 3d": {"electrons_per_atom": 8.9, "centre_eV": -1.75, "lower_mark_eV": -3.1, "upper_mark_eV": -1.1}, "Ir 5d": {"electrons_per_atom": 8.2, "centre_eV": -2.75, "lower_mark_eV": -4.7, "upper_mark_eV": -1.1}, "Ga 4s": {"electrons_per_atom": 1.3, "centre_eV": -6.93, "lower_mark_eV": -8.8, "upper_mark_eV": -2.3}, "Ga 4p": {"electrons_per_atom": 2.5, "centre_eV": -3.01, "lower_mark_eV": -6.1, "upper_mark_eV": -0.7}}, "states_at_the_fermi_level_per_eV_per_atom": 0.42, "mean_states_per_eV_per_atom_in_ranges_from_the_fermi_level": {"−1.5 to 0 eV": 0.89, "−0.3 to 0 eV": 0.55, "0 to 0.3 eV": 0.37, "0 to 1.5 eV": 0.45}, "shares_at_the_fermi_level_percent": {"Ga 4p": 32, "Ir 5d": 22, "Ca 3d": 17, "Ni 3d": 15, "Ga 4s": 6, "the rest": 8}, "states_at_the_fermi_level_per_eV_per_atom_of_its_element": {"Ca 3d": 0.36, "Ni 3d": 0.32, "Ir 5d": 0.47, "Ga 4s": 0.059, "Ga 4p": 0.34}}, "structure": {"cell": {"a": 4.06, "c": 10.496}, "sites": [["Ca", "2a", 0, 0, 0], ["Ni", "2c", 0, 0.5, 0.25], ["Ir", "2d", 0, 0.5, 0.75], ["Ga", "4e", 0, 0, 0.3754]], "relaxed_in": "r²SCAN", "starting_structure": "a calculated one from the Alexandria database"}, "ground_state": {"method": "r²SCAN", "program": "our DFT code", "energy_above_hull_meV_per_atom": 26, "magnetic_order": "none"}, "notes_on_the_results": {"notes": ["Within 1.5 eV of the Fermi level the density of states, per eV and atom and averaged over about 0.1 eV, is highest (2.34) at −1.45 eV. It stays above half of that from −2.08 to −1.07 eV, which reaches beyond those 1.5 eV. Within 1.5 eV of the Fermi level it is lowest (0.30) at −0.55 eV."]}, "run_times": {"this_property": ["Our DFT code, r²SCAN single point with density of states, 2 runs (5 atoms, 9×9×9 k-mesh, 17×17×17 k-mesh for the density of states): 53 to 54 s each on 4 vCPUs (AMD EPYC).", "Of these, the runs added for the analysis of the shells (methods run: r²SCAN) used 3.5 vCPU-minutes.", "Of these, the runs added for the analysis of the Fermi level (methods run: r²SCAN) used 3.6 vCPU-minutes.", "A calculation may also rest on runs that weren't added for it."]}}